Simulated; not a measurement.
{"material": "Cu(001) on CdF₂(111) (fluorite structure)", "family": "metal films on oxides and halides", "design": {"metal": "Cu(001)", "substrate": "CdF2(111)"}, "interface": "Cu(001) on CdF₂(111) (fluorite structure)", "metal_structure": "fcc", "model": "A clean film on a clean face, at 0 K. It is strained to a common cell with at least six of its atoms to a layer, and never to a smaller one or a multiple of that, even where the two lattices match, so it usually meets the face at many different sites. The work of adhesion is the work to part them, or twice the metal's surface energy if that is less. The contact angle follows from it by the Young–Dupré equation.", "method": "r²SCAN+rVV10 with PAW at 450 eV, in the DFT code. The learned potential PET-MAD searched for the face's reconstruction and the film's placing, and DFT relaxed the lowest that it found, with the ceramic's lower half held and the film's outer layers rigid. There is no dipole correction. Each material's crystal and surface energy, and an insulator's band edges, were calculated once beforehand, and aren't among this design's timed runs.", "check_against_measurements": {"summary": "The work of adhesion was compared with published wetting, mostly read at second hand (Harding 1970, Ogino 1973, Li 1992, Gladkikh 2015, and others). Nearly all is of liquid drops, whose works were divided by 0.78, the median ratio of the liquids' measured tensions to the calculated surface energies. On 46 pairs, changes were 0.73 J/m² off, against 0.84 for predicting none, but changes of substrate alone were no better than predicting none, and Fe, Co and Ni on silica came out about 1 J/m² too low. So the least change is supported only for a change of metal. A single contact angle, fitted to all pairs, does better, at 0.60. Pairs that reacted in the laboratory were left out, though some are allowed here, such as Ti on MgO. The angle was not scored, and the height and the barrier are unchecked. Three pairs that were found later, on Y₂O₃ and BaTiO₃, were missed by 0.4 to 0.6 J/m², and leave those figures nearly as they are. Only 16 of the listed crystals were compared, so the rest are unchecked, as are films of Sb, Bi and compounds.", "properties": {"work of adhesion": {"bar": "missed, with an error in a change of 0.73 J/m² where at most 0.45 was allowed, and 73% of signs right where 80% were needed", "least_change_taken_as_resolved": "0.8 J/m²"}}, "failed": {"a work of adhesion's change between two substrates": "an error in a change of 0.68 J/m², against a bar of 0.45 and 0.60 for predicting no change"}}, "warnings": ["A barrier below about 1 eV may be no barrier at all, since r²SCAN's Fermi level stops near its own conduction edge, which lies up to 0.8 eV below HSE06's."], "work_of_adhesion_J_per_m2": 0.84, "work_to_part_J_per_m2": 0.84, "work_to_part_before_sides_relax_J_per_m2": 1.0, "work_to_part_by_PET_MAD_J_per_m2": 0.7, "given_back_as_sides_relax_J_per_m2": {"film": 0.01, "ceramic": 0.16}, "contact_angle_degrees": 126, "metal_surface_energy_J_per_m2": 2.02, "ceramic_surface_energy_mean_of_both_faces_J_per_m2": 0.61, "first_layer_above_highest_ceramic_atom_angstrom": 1.98, "first_layer_to_nearest_ceramic_atom": {"Cu–F": {"least_angstrom": 2.13, "mean_angstrom": 2.48, "film_atoms": 12, "film_atoms_near_the_least": 6, "near_means_within_angstrom": 0.35}, "Cu–Cd": {"least_angstrom": 2.73, "mean_angstrom": 3.21, "film_atoms": 12, "film_atoms_near_the_least": 2, "near_means_within_angstrom": 0.35}}, "in_the_top_angstrom_of_a_cell_of_the_bare_face": "1 F and 1 Cd", "area_angstrom2": 74.8, "film_principal_strains": [0.0259, -0.042], "angle_as_laid_between_film_shortest_in_plane_bond_and_face_shortest_repeat_degrees": 0.0, "k_mesh": [4, 3, 1], "electron_barrier_with_HSE06_edges_eV": 0.41, "ceramic_HSE06_gap_on_its_mesh_eV": 5.28, "barrier_range_over_the_middle_atoms_eV": 0.75, "barrier_definition": "The bulk's HSE06 conduction edge, lined up on the electrostatic potential at the slab's middle atoms, less the slab's r²SCAN+rVV10 Fermi level. The range is the span of those atoms' line-ups. That span is between single sites of a thin, relaxed slab, and isn't the mean's error. In 173 test designs the innermost atoms alone moved the mean by at most about 0.25 eV.", "bulk_HSE06_and_r2SCAN_edges_seconds_on_16_CPUs": 9, "crystals": ["CdF₂ is indexed in Fm-3m, with a = 5.364 Å, as DFT relaxed it. It started from the Crystallography Open Database's entry 9009006, which PET-MAD relaxed first."], "structure_relaxed_by_PET_MAD": {"cell_angstrom": [[-3.793, 6.57, 0.0], [-7.586, -6.57, 0.0], [0.0, 0.0, 26.49]], "elements": ["F", "F", "F", "F", "F", "F", "Cd", "Cd", "Cd", "Cd", "Cd", "Cd", "F", "F", "F", "F", "F", "F", "F", "F", "F", "F", "F", "F", "Cd", "Cd", "Cd", "Cd", "Cd", "Cd", "F", "F", "F", "F", "F", "F", "F", "F", "F", "F", "F", "F", "Cd", "Cd", "Cd", "Cd", "Cd", "Cd", "F", "F", "F", "F", "F", "F", "Cu", "Cu", "Cu", "Cu", "Cu", "Cu", "Cu", "Cu", "Cu", "Cu", "Cu", "Cu", "Cu", "Cu", "Cu", "Cu", "Cu", "Cu", "Cu", "Cu", "Cu", "Cu", "Cu", "Cu", "Cu", "Cu", "Cu", "Cu", "Cu", "Cu", "Cu", "Cu", "Cu", "Cu", "Cu", "Cu", "Cu", "Cu", "Cu", "Cu", "Cu", "Cu", "Cu", "Cu", "Cu", "Cu", "Cu", "Cu"], "positions_angstrom": [[-3.796, 2.188, 5.5], [-9.485, -1.097, 5.5], [-1.899, -1.097, 5.5], [-7.589, -4.382, 5.5], [-5.692, -1.097, 5.5], [-7.589, 2.188, 5.5], [-5.692, 1.092, 6.283], [-3.796, 4.377, 6.283], [-3.796, -2.193, 6.283], [-1.899, 1.092, 6.283], [-7.589, -2.193, 6.283], [-9.485, 1.092, 6.283], [-7.588, -0.002, 7.06], [-5.692, 3.282, 7.06], [-5.692, -3.288, 7.06], [-3.795, -0.002, 7.06], [-1.899, 3.282, 7.06], [-3.795, 6.568, 7.06], [-5.691, 1.094, 8.609], [-3.794, 4.379, 8.609], [-3.794, -2.191, 8.609], [-1.897, 1.094, 8.609], [-7.587, -2.191, 8.609], [-9.484, 1.094, 8.609], [-7.586, 0.0, 9.387], [-5.69, 3.285, 9.387], [-5.69, -3.285, 9.387], [-3.793, 0.0, 9.387], [-1.897, 3.285, 9.387], [0.0, 0.0, 9.387], [-3.868, 2.152, 10.295], [-9.52, -1.034, 10.225], [-1.911, -1.122, 10.291], [-7.579, -4.441, 10.201], [-5.651, -1.052, 10.244], [-7.52, 2.198, 10.271], [-7.614, -0.033, 11.787], [-5.688, 3.338, 12.122], [-5.721, -3.305, 11.699], [-3.698, -0.021, 12.077], [-1.858, 3.327, 11.661], [-3.882, 6.538, 12.003], [-3.778, 2.191, 12.542], [-9.472, -1.092, 12.481], [-1.867, -1.09, 13.006], [-7.58, -4.361, 12.445], [-5.709, -1.119, 12.478], [-7.598, 2.173, 12.519], [-5.849, 0.927, 13.525], [-3.456, 4.247, 13.54], [-4.213, -2.397, 13.609], [-1.841, 1.613, 13.617], [-7.556, -2.25, 13.494], [-9.472, 1.138, 13.41], [-13.085, 2.326, 15.565], [-10.888, 3.488, 15.539], [-8.642, 4.576, 15.555], [-14.01, -0.927, 15.602], [-11.851, 0.109, 15.599], [-9.636, 1.262, 15.508], [-7.402, 2.368, 15.673], [-12.79, -3.085, 15.609], [-10.545, -2.017, 15.545], [-12.138, 5.67, 15.617], [-9.93, 6.774, 15.53], [-15.302, 1.255, 15.652], [-14.815, 2.919, 17.368], [-12.617, 3.986, 17.35], [-10.389, 5.118, 17.34], [-8.198, 6.179, 17.377], [-13.562, 0.722, 17.397], [-11.343, 1.817, 17.332], [-9.168, 2.916, 17.344], [-6.933, 4.014, 17.403], [-12.288, -1.479, 17.405], [-10.087, -0.378, 17.35], [-7.883, 0.719, 17.379], [-5.657, 1.816, 17.38], [-13.09, 2.362, 19.21], [-10.877, 3.457, 19.21], [-8.665, 4.552, 19.21], [-14.038, -0.923, 19.21], [-11.826, 0.172, 19.21], [-9.613, 1.267, 19.21], [-7.4, 2.362, 19.21], [-12.774, -3.113, 19.21], [-10.561, -2.018, 19.21], [-12.142, 5.647, 19.21], [-9.929, 6.742, 19.21], [-15.303, 1.267, 19.21], [-14.829, 2.91, 20.99], [-12.616, 4.005, 20.99], [-10.403, 5.1, 20.99], [-8.191, 6.195, 20.99], [-13.564, 0.72, 20.99], [-11.352, 1.815, 20.99], [-9.139, 2.91, 20.99], [-6.926, 4.005, 20.99], [-12.3, -1.47, 20.99], [-10.087, -0.375, 20.99], [-7.874, 0.72, 20.99], [-5.662, 1.815, 20.99]]}, "structure_relaxed_by_DFT": {"cell_angstrom": [[-3.793, 6.57, 0.0], [-7.586, -6.57, 0.0], [0.0, 0.0, 26.49]], "elements": ["F", "F", "F", "F", "F", "F", "Cd", "Cd", "Cd", "Cd", "Cd", "Cd", "F", "F", "F", "F", "F", "F", "F", "F", "F", "F", "F", "F", "Cd", "Cd", "Cd", "Cd", "Cd", "Cd", "F", "F", "F", "F", "F", "F", "F", "F", "F", "F", "F", "F", "Cd", "Cd", "Cd", "Cd", "Cd", "Cd", "F", "F", "F", "F", "F", "F", "Cu", "Cu", "Cu", "Cu", "Cu", "Cu", "Cu", "Cu", "Cu", "Cu", "Cu", "Cu", "Cu", "Cu", "Cu", "Cu", "Cu", "Cu", "Cu", "Cu", "Cu", "Cu", "Cu", "Cu", "Cu", "Cu", "Cu", "Cu", "Cu", "Cu", "Cu", "Cu", "Cu", "Cu", "Cu", "Cu", "Cu", "Cu", "Cu", "Cu", "Cu", "Cu", "Cu", "Cu", "Cu", "Cu", "Cu", "Cu"], "positions_angstrom": [[-3.796, 2.188, 5.5], [-9.485, -1.097, 5.5], [-1.899, -1.097, 5.5], [-7.589, -4.382, 5.5], [-5.692, -1.097, 5.5], [-7.589, 2.188, 5.5], [-5.692, 1.092, 6.283], [-3.796, 4.377, 6.283], [-3.796, -2.193, 6.283], [-1.899, 1.092, 6.283], [-7.589, -2.193, 6.283], [-9.485, 1.092, 6.283], [-7.588, -0.002, 7.06], [-5.692, 3.282, 7.06], [-5.692, -3.288, 7.06], [-3.795, -0.002, 7.06], [-1.899, 3.282, 7.06], [-3.795, 6.568, 7.06], [-5.691, 1.094, 8.609], [-3.794, 4.379, 8.609], [-3.794, -2.191, 8.609], [-1.897, 1.094, 8.609], [-7.587, -2.191, 8.609], [-9.484, 1.094, 8.609], [-7.586, 0.0, 9.387], [-5.69, 3.285, 9.387], [-5.69, -3.285, 9.387], [-3.793, 0.0, 9.387], [-1.897, 3.285, 9.387], [0.0, 0.0, 9.387], [-3.824, 2.176, 10.194], [-9.5, -1.051, 10.173], [-1.896, -1.105, 10.162], [-7.58, -4.415, 10.138], [-5.679, -1.067, 10.168], [-7.559, 2.181, 10.199], [-7.607, -0.034, 11.734], [-5.702, 3.35, 11.813], [-5.715, -3.287, 11.656], [-3.714, -0.031, 11.799], [-1.851, 3.333, 11.632], [-3.865, 6.538, 11.819], [-3.817, 2.171, 12.474], [-9.475, -1.09, 12.494], [-1.887, -1.098, 12.834], [-7.58, -4.375, 12.418], [-5.706, -1.1, 12.451], [-7.575, 2.188, 12.503], [-5.715, 1.024, 13.282], [-3.579, 4.247, 13.377], [-4.067, -2.296, 13.421], [-1.87, 1.476, 13.444], [-7.546, -2.25, 13.36], [-9.494, 1.138, 13.247], [-13.1, 2.329, 15.402], [-10.892, 3.473, 15.391], [-8.658, 4.571, 15.401], [-14.023, -0.912, 15.447], [-11.84, 0.13, 15.422], [-9.628, 1.272, 15.376], [-7.402, 2.359, 15.49], [-12.802, -3.097, 15.435], [-10.549, -2.011, 15.389], [-12.151, 5.675, 15.439], [-9.943, 6.764, 15.399], [-15.324, 1.261, 15.474], [-14.829, 2.919, 17.19], [-12.63, 3.994, 17.173], [-10.401, 5.109, 17.175], [-8.203, 6.186, 17.205], [-13.57, 0.724, 17.222], [-11.354, 1.816, 17.166], [-9.164, 2.919, 17.178], [-6.939, 4.013, 17.225], [-12.301, -1.473, 17.217], [-10.097, -0.378, 17.182], [-7.888, 0.72, 17.209], [-5.664, 1.824, 17.211], [-13.099, 2.365, 19.02], [-10.886, 3.46, 19.02], [-8.673, 4.555, 19.02], [-14.047, -0.92, 19.02], [-11.834, 0.175, 19.02], [-9.622, 1.27, 19.02], [-7.409, 2.365, 19.02], [-12.783, -3.11, 19.02], [-10.57, -2.015, 19.02], [-12.15, 5.65, 19.02], [-9.938, 6.745, 19.02], [-15.311, 1.27, 19.02], [-14.837, 2.912, 20.801], [-12.625, 4.007, 20.801], [-10.412, 5.102, 20.801], [-8.199, 6.197, 20.801], [-13.573, 0.722, 20.801], [-11.36, 1.817, 20.801], [-9.148, 2.912, 20.801], [-6.935, 4.007, 20.801], [-12.308, -1.468, 20.801], [-10.096, -0.373, 20.801], [-7.883, 0.722, 20.801], [-5.67, 1.817, 20.801]]}, "run_times": ["search of a film's placings with PET-MAD (102 atoms): 75 s on 16 vCPUs (AMD EPYC).", "r²SCAN+rVV10 relaxation of a slab, 5 runs (48 to 102 atoms): 35 to 655 s each on 16 vCPUs (AMD EPYC).", "r²SCAN+rVV10 levels of a slab (102 atoms): 96 s on 16 vCPUs (AMD EPYC)."]}